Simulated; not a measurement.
{"subject": "Segregation of Zn to the coincidence interface of Mo(110) with Ta-terminated WC-type TaN(0001)", "series": ["Guests at the coincidence interface of Mo(110) with Ta-terminated WC-type TaN(0001), in which the guest changes", "Zn at the interfaces of Mo (bcc), in which the other material or the faces that meet changes"], "method": "Plane-wave PAW r²SCAN, at a cutoff of 510 eV, with no spin–orbit coupling, zero-point energy or entropy. The periodic cell has 188 sites and one guest for every 1.05 nm² of the interface, 7.7 Å from its images. Its size is fixed, and its second interface, whose atoms are held, is 13.5 Å away across the Mo. The learned potential PET-MAD proposed forms at the interface from 45 starts. r²SCAN relaxed 8 of those forms, mostly the likeliest to be lowest. The perfect crystal, in a cell of 128 sites, was searched likewise. The starts had the guest both on sites and in holes, and an atom that it replaces goes to the perfect crystal. A guest beside a vacancy wasn't tried, and a large one may lie lower there. Nor was it tried on the sites of the TaN or inside that, where it may lie lower. Relaxations ran to 0.015 eV/Å, looser than the program's default, on 3 k-points with a Gaussian smearing of 0.25 eV. Each energy is a single point on 23 k-points, at a smearing of 0.15 eV, with a search for lower electronic states, extrapolated to no smearing. In those the program solves a few k-points and interpolates to the rest, which isn't its default, and the search's trials take a coarser mesh. The other cells' meshes are about as dense. The other methods are such single points on r²SCAN's lowest structures, scaled to their own volume of Mo: PBEsol (480 eV, lengths × 0.9932) and RPBE (480 eV, lengths × 1.008). Neighbours are an element's atoms up to 1.25 times as far as its nearest. A segregation energy is a form's energy less that of the guest's lowest form in the perfect crystal, so a negative one means that the interface binds it. Whether the guest would dissolve or precipitate isn't tested.", "known_errors": "In our tests on 6 cases at interfaces, twice the area moved the lowest segregation energy by 0.04 eV on average (8% of the mean size, and at most 0.11 eV), and the change in the work of separation by 0.07 eV on average (8% of the mean size, and at most 0.18 eV). Harder searches on other potentials found a form over 0.05 eV lower, in the bulk or at the interface, in none of 20 random cases, and on the faces in 4 of 20. None of those tests had a compound wire or SiO2. ", "lab_check": "Too few measurements could be compared to pass or fail our segregation energies at interfaces. Against the only one, a loosely measured enthalpy at Al's interface with Al₂O₃, r²SCAN bound the guest too weakly, by 57% of the measured size.", "clean_interface": {"method": "r²SCAN", "surface_cells_of_wire_and_partner": [15, 14], "angle_between_their_shortest_lattice_vectors_deg": 0.4, "wire_strain_percent": 0, "partner_principal_strains_percent": [1.4, -0.7], "wire_thickness_A": 13.5, "partner_thickness_A": 11.0, "wire_atoms_in_a_full_layer": 15, "wire_atoms_added_at_the_interface": 0, "wires_outer_layers": [{"atoms": 15, "spacing_from_the_partners_first_layer_A": 2.37}], "pairs_across_the_interface": {"Mo-N": {"shortest_A": 3.87}, "Mo-Ta": {"shortest_A": 2.72, "within_3.89_A": {"pairs_per_nm2": 53.2, "mean_A": 3.09}}}, "work_of_separation_J_m2": 5.8, "work_of_parting_one_layer_within_the_wire_J_m2": 6.04, "found_by": "learned potentials' searches over translations and the number of the wire's atoms, with the lowest forms relaxed in r²SCAN. The orientation and termination were chosen, and the interface was kept sharp."}, "in_the_perfect_crystal": [{"form": "in place of Mo", "r²SCAN": {"site_without_the_guest": {"neighbours": "14 Mo at a mean 2.91 Å", "Voronoi_volume_A3": 15.6}, "guest_to_neighbours_A": {"Mo": [2.76, 2.76, 2.76, 2.76, 2.76, 2.76, 2.76, 2.76, 3.11, 3.11, 3.11, 3.11, 3.11, 3.11]}, "guest_Voronoi_volume_A3": 15.9, "largest_move_of_the_host_A": 0.04, "guest_Bader_charge_e": -0.14}}], "at_the_interface": [{"form": "in place of Mo, 1.2 Å from the plane", "such_places_per_nm2": 0.95, "r²SCAN": {"site_without_the_guest": {"neighbours": "10 Mo at a mean 2.90 Å and 3 Ta at a mean 2.98 Å", "Voronoi_volume_A3": 16.3}, "guest_to_neighbours_A": {"Mo": [2.7, 2.71, 2.71, 2.72, 2.81, 2.82, 3.08, 3.09, 3.1, 3.26], "Ta": [2.74, 3.0, 3.03]}, "guest_Voronoi_volume_A3": 16.3, "largest_move_of_the_host_A": 0.1, "guest_Bader_charge_e": -0.26, "segregation_energy_eV": -0.3}}, {"form": "in place of Mo, 1.2 Å from the plane", "such_places_per_nm2": 0.95, "r²SCAN": {"site_without_the_guest": {"neighbours": "10 Mo at a mean 2.89 Å and 3 Ta at a mean 2.96 Å", "Voronoi_volume_A3": 16.2}, "guest_to_neighbours_A": {"Mo": [2.7, 2.71, 2.71, 2.72, 2.81, 2.82, 3.06, 3.09, 3.1, 3.24], "Ta": [2.74, 2.98, 3.05]}, "guest_Voronoi_volume_A3": 16.2, "largest_move_of_the_host_A": 0.08, "guest_Bader_charge_e": -0.26, "segregation_energy_eV": -0.29}}, {"form": "in place of Mo, 1.2 Å from the plane", "such_places_per_nm2": 0.95, "r²SCAN": {"site_without_the_guest": {"neighbours": "10 Mo at a mean 2.88 Å and 3 Ta at a mean 2.98 Å", "Voronoi_volume_A3": 16.1}, "guest_to_neighbours_A": {"Mo": [2.7, 2.72, 2.73, 2.73, 2.79, 2.83, 3.06, 3.11, 3.12, 3.22], "Ta": [2.74, 2.97, 3.01]}, "guest_Voronoi_volume_A3": 16.3, "largest_move_of_the_host_A": 0.06, "guest_Bader_charge_e": -0.3, "segregation_energy_eV": -0.26}}, {"form": "in place of Mo, 1.2 Å from the plane", "such_places_per_nm2": 0.95, "r²SCAN": {"site_without_the_guest": {"neighbours": "10 Mo at a mean 2.89 Å and 3 Ta at a mean 2.99 Å", "Voronoi_volume_A3": 16.3}, "guest_to_neighbours_A": {"Mo": [2.7, 2.71, 2.73, 2.74, 2.79, 2.84, 3.08, 3.09, 3.14, 3.23], "Ta": [2.74, 2.96, 3.03]}, "guest_Voronoi_volume_A3": 16.3, "largest_move_of_the_host_A": 0.12, "guest_Bader_charge_e": -0.3, "segregation_energy_eV": -0.24}}, {"form": "in place of Mo, 1.2 Å from the plane", "such_places_per_nm2": 0.95, "r²SCAN": {"site_without_the_guest": {"neighbours": "10 Mo at a mean 2.90 Å and 3 Ta at a mean 2.94 Å", "Voronoi_volume_A3": 16.2}, "guest_to_neighbours_A": {"Mo": [2.7, 2.71, 2.73, 2.74, 2.8, 2.81, 3.04, 3.08, 3.1, 3.2], "Ta": [2.74, 2.93, 3.12]}, "guest_Voronoi_volume_A3": 16.2, "largest_move_of_the_host_A": 0.1, "guest_Bader_charge_e": -0.26, "segregation_energy_eV": -0.21}}, {"form": "in place of Mo, 1.2 Å from the plane", "such_places_per_nm2": 0.95, "r²SCAN": {"site_without_the_guest": {"neighbours": "10 Mo at a mean 2.91 Å and 3 Ta at a mean 2.99 Å", "Voronoi_volume_A3": 16.5}, "guest_to_neighbours_A": {"Mo": [2.7, 2.71, 2.72, 2.72, 2.81, 2.83, 3.08, 3.1, 3.11, 3.25], "Ta": [2.74, 2.95, 3.09]}, "guest_Voronoi_volume_A3": 16.3, "largest_move_of_the_host_A": 0.18, "guest_Bader_charge_e": -0.25, "segregation_energy_eV": -0.21}}, {"form": "in place of Mo, 1.2 Å from the plane (the roomiest site)", "such_places_per_nm2": 0.95, "r²SCAN": {"site_without_the_guest": {"neighbours": "10 Mo at a mean 2.92 Å and 4 Ta at a mean 3.14 Å", "Voronoi_volume_A3": 16.6}, "guest_to_neighbours_A": {"Mo": [2.7, 2.72, 2.72, 2.73, 2.79, 2.83, 3.07, 3.12, 3.12, 3.24], "Ta": [2.75, 2.9, 3.19]}, "guest_Voronoi_volume_A3": 16.5, "largest_move_of_the_host_A": 0.23, "guest_Bader_charge_e": -0.25, "segregation_energy_eV": -0.01}}, {"form": "in place of Mo, 3.4 Å from the plane (the tightest site)", "such_places_per_nm2": 0.95, "r²SCAN": {"site_without_the_guest": {"neighbours": "14 Mo at a mean 2.91 Å", "Voronoi_volume_A3": 15.6}, "guest_to_neighbours_A": {"Mo": [2.72, 2.74, 2.75, 2.75, 2.76, 2.77, 2.78, 2.78, 3.07, 3.07, 3.11, 3.12, 3.13, 3.14]}, "guest_Voronoi_volume_A3": 15.8, "largest_move_of_the_host_A": 0.11, "guest_Bader_charge_e": -0.15, "segregation_energy_eV": 0.23}}], "lowest_form": {"segregation_energy_eV": {"r²SCAN": -0.3, "PBEsol": -0.26, "RPBE": -0.25}, "agreement": "The methods agree on the sign. In r²SCAN, PBEsol and RPBE the interface binds the guest. They span 0.05 eV, or 17% of the largest."}, "cohesion": {"method": "The cell is parted between its two materials by 13 Å of vacuum, with a dipole correction, and relaxed. The change in the work of separation is the guest's energy on the faces less that in its lowest form at the interface (Rice and Wang's measure), so a positive one strengthens it and a negative one embrittles it. This is ideal brittle parting, with no plasticity, and it matters only as far as the guest gathers there. r²SCAN relaxed 4 of the potential's forms on the faces. The two materials stay joined at the cell's second interface.", "lab_check": "This sort missed its lab check, of the sign of a guest's effect on adhesion. With the guest in the lowest form that counted on either face, r²SCAN (in some cases r²SCAN+rVV10) had the right sign in 12 of 13 cases where it lowers a measured adhesion, and in 6 of 11 where it raises one (3 of 11 before we found values on oxides' faces unsound, and stopped counting them). With the guest kept on the wire's face those were 9 of 13 and 9 of 11. Most of the measurements are loose, and a bare face can be far more reactive than a real one.", "doubts": ["Some of these results are doubtful; see the notes after them."], "with_the_guest_on_the_face_of_the_wire": {"form": "in place of Mo, in the outermost plane of the face of Mo", "r²SCAN": {"site_without_the_guest": {"neighbours": "10 Mo at a mean 2.87 Å"}, "guest_to_neighbours_A": {"Mo": [2.8, 2.8, 2.8, 2.8, 2.81, 2.81, 3.09, 3.09, 3.16, 3.16]}, "largest_move_of_the_host_A": 0.09, "guest_Bader_charge_e": -0.22, "change_in_work_function_eV": -0.01, "segregation_energy_eV": -1.04}, "change_in_work_of_separation_eV_per_guest": {"r²SCAN": -0.74, "PBEsol": -0.76, "RPBE": -0.79}, "at_this_coverage": {"r²SCAN": {"J_m2": -0.11, "percent_of_the_clean_work": -1.9}}, "agreement": "The methods agree on the sign. In r²SCAN, PBEsol and RPBE it lowers the work of this parting, which isn't the easiest. They span 0.05 eV, or 6% of the largest."}, "with_the_guest_on_the_face_of_the_other_material": {"form": "added, 2.0 Å beyond the outermost plane of the face of TaN", "r²SCAN": {"guest_to_neighbours_A": {"Ta": [2.67, 2.67, 2.67]}, "largest_move_of_the_host_A": 0.05, "guest_Bader_charge_e": -0.25, "change_in_work_function_eV": -0.36, "segregation_energy_eV": -1.13}, "change_in_work_of_separation_eV_per_guest": {"r²SCAN": -0.83, "PBEsol": -0.7, "RPBE": -0.98}, "at_this_coverage": {"r²SCAN": {"J_m2": -0.13, "percent_of_the_clean_work": -2.2}}, "agreement": "The methods agree on the sign. In r²SCAN, PBEsol and RPBE it lowers the work of separation of the interface. They span 0.28 eV, or 29% of the largest."}, "notes_on_the_results": {"doubts": ["In r²SCAN, on the faces, the cell without the guest is magnetic, which may be an artefact."]}}, "structure": {"about": "The lowest form at the interface, relaxed in r²SCAN, in Å, from the guest outwards. The interface is normal to z.", "cell": [[0.0, 7.718, 0.0], [-13.643, 0.0, 0.0], [-0.869, -1.413, 24.556]], "atoms": "Zn 0.00 0.00 0.00; Mo -0.97 2.52 -0.02; Mo 0.89 1.22 -2.25; Mo 2.71 -0.04 0.03; Mo 0.86 -2.58 0.00; Ta -1.34 -0.34 2.36; Mo -2.81 -0.14 0.01; Mo -0.97 -1.41 -2.24; Ta 1.60 -0.98 2.34; Ta 0.61 1.78 2.37; Mo 1.74 2.54 0.02; Mo -1.83 1.14 -2.21; Mo 1.75 -1.36 -2.16; Mo -1.86 -2.67 0.00; Ta -0.37 -3.15 2.39; N -0.05 -1.44 3.83; Ta -2.33 2.49 2.40; N -1.03 1.35 3.84; N 1.91 0.76 3.83; Mo -0.05 3.75 -2.22; Mo 3.60 1.17 -2.18; Mo -3.70 2.40 -0.04; Mo -0.04 -0.13 -4.45; Ta 3.55 1.29 2.37; Mo 3.58 -2.66 0.05; Mo -3.69 -1.45 -2.25; Ta -3.31 -2.40 2.39; Ta -4.29 0.41 2.39; N -2.98 -0.78 3.85; Mo 2.69 3.76 -2.18; Ta 2.58 -3.72 2.37; Mo 4.51 2.45 0.06; Mo -2.78 3.72 -2.27; Mo -0.95 2.44 -4.45; Mo 2.69 -0.13 -4.43; N 2.88 -1.98 3.83; Mo 4.50 -1.42 -2.18; Mo -4.59 1.12 -2.24; Mo -2.78 -0.13 -4.45; Mo 0.87 -2.70 -4.43; N 0.94 3.51 3.83; Ta 4.51 -1.41 2.38; Mo 1.78 2.45 -4.43; Mo -4.61 -2.80 -0.06; Mo 5.42 -0.18 0.05; Ta -1.35 -0.28 5.26; Mo -5.50 -0.24 -0.02; Mo -1.86 -2.71 -4.45; Ta 1.58 -0.86 5.26; N -2.01 -3.57 3.86; Ta 0.60 1.89 5.26; N -3.96 1.99 3.86; Ta -0.37 -3.05 5.27; N 4.84 0.27 3.85; N 3.86 3.00 3.85; Mo -3.68 2.43 -4.44; Ta -2.32 2.50 5.27; Mo 3.58 -2.70 -4.41; Ta 3.53 1.36 5.27; Ta -5.26 3.18 2.38; Ta -3.30 -2.45 5.27; Mo 4.50 2.44 -4.43; Mo 6.31 1.13 -2.20; Ta -4.27 0.32 5.27; Mo -6.40 2.32 0.01; Mo 0.87 1.15 -6.66; N -0.05 -1.39 6.71; Ta 2.55 -3.61 5.27; Mo -0.96 -1.43 -6.66; Ta -6.23 -1.79 2.37; Mo 5.41 3.72 -2.19; N -4.93 -2.96 3.86; Mo 6.34 -2.79 0.04; N -1.02 1.38 6.71; Ta 6.44 0.93 2.37; Mo -6.42 -1.44 -2.22; Mo -4.61 -2.71 -4.46; Ta 5.48 3.62 2.38; Mo 5.41 -0.14 -4.44; Mo -5.51 3.69 -2.23; Mo -1.87 1.14 -6.67; N 1.90 0.80 6.71; Mo 1.78 -1.42 -6.67; N -5.89 -0.21 3.86; Ta 4.50 -1.38 5.27; Mo -5.52 -0.14 -4.45; N -2.97 -0.80 6.71; N 5.81 -2.45 3.86; N 2.88 -1.95 6.71; Mo -0.04 3.72 -6.66; Mo 3.60 1.15 -6.67; Mo -3.69 -1.44 -6.68; N -2.00 -3.57 6.71; N 0.93 -4.16 6.71; N -3.95 1.97 6.71; Ta -5.25 3.08 5.27; Mo 2.69 3.73 -6.68; Mo -2.79 3.71 -6.68; Mo -6.42 2.43 -4.45; Mo 6.31 -2.72 -4.44; Mo 4.50 -1.42 -6.69; Mo -4.61 1.13 -6.69; Ta -1.35 -0.27 8.15; N -6.86 2.53 3.86; N 4.83 0.27 6.72; N 3.85 3.02 6.72; Ta 1.58 -0.86 8.16; Ta 6.45 0.86 5.27; Ta -6.22 -1.89 5.27; Ta 0.60 1.91 8.16; Ta 5.47 -4.12 5.27; Ta -0.37 -3.04 8.16; Ta -2.33 2.51 8.15; N -4.92 -2.99 6.72; Mo -0.05 -0.14 -8.86; N -5.90 -0.24 6.72; Ta 3.52 1.35 8.16; Ta -3.30 -2.44 8.15; N 5.80 -2.47 6.72; Ta -4.27 0.32 8.16; Mo -0.95 2.42 -8.86; Mo 6.31 1.15 -6.69; Ta 2.55 -3.62 8.16; Mo 2.69 -0.12 -8.91; Mo -2.77 -0.17 -8.89; Mo 0.86 -2.70 -8.88; Mo 5.40 3.72 -6.69; Mo -6.43 -1.43 -6.70; Mo 1.77 2.45 -8.89; Ta 4.50 -1.39 8.16; Mo -5.51 3.71 -6.69; Mo -1.86 -2.74 -8.87; N -0.05 -1.40 9.59; N -1.03 1.39 9.57; N 1.91 0.76 9.60; Mo -3.69 2.40 -8.90; N -6.87 2.51 6.72; Mo 3.60 -2.70 -8.92; N -2.99 -0.76 9.57; Ta -5.25 3.08 8.16; N 2.89 -1.99 9.60; Mo 4.51 2.44 -8.93; N -2.01 -3.54 9.57; Mo -4.61 -2.74 -8.91; Ta -6.22 -1.89 8.16; Ta 6.45 0.85 8.16; Mo 5.41 -0.14 -8.94; Mo -5.51 -0.17 -8.92; N 0.93 -4.19 9.60; N -3.96 2.01 9.57; Ta 5.47 -4.13 8.16; N 4.84 0.26 9.58; N 3.86 2.99 9.59; Ta -1.35 -0.26 11.04; N -4.92 -2.95 9.57; Mo 0.86 1.16 -11.10; Ta 0.61 1.82 11.05; Ta 1.60 -0.97 11.06; N -5.89 -0.21 9.57; Mo -0.97 -1.47 -11.12; Mo -6.42 2.41 -8.94; Mo 6.32 -2.72 -8.95; Mo -1.89 1.08 -11.09; Mo 1.78 -1.37 -11.09; N 5.81 -2.47 9.58; Ta -0.38 -3.09 11.04; Ta -2.33 2.56 11.03; Ta 3.55 1.26 11.06; Mo -0.06 3.69 -11.13; Ta -3.31 -2.35 11.04; Mo 3.59 1.25 -11.15; Mo -3.69 -1.55 -11.10; Ta -4.28 0.43 11.05; Ta 2.58 -3.73 11.06; Mo -2.79 3.62 -11.08; Ta 4.52 -1.44 11.06; N -6.86 2.52 9.57; Mo 2.68 3.81 -11.12; Mo -4.58 1.02 -11.14; Mo 4.50 -1.35 -11.17; Ta -5.25 3.18 11.05; Ta -6.23 -1.81 11.05; Mo 6.33 1.13 -11.18; Mo -5.48 3.62 -11.16; Mo -6.40 -1.49 -11.18; Mo 5.41 3.75 -11.18; Ta 5.48 -4.14 11.05; Ta -7.19 0.89 11.05"}, "run_times": ["relaxations with the learned potential PET-MAD, which propose the guest's sites, 3 runs (128 to 188 atoms): 49 to 261 s each on 16 vCPUs (AMD EPYC, Intel Xeon).", "r²SCAN relaxation, 4 runs (128 to 129 atoms): 151 to 1,125 s each on 8 vCPUs (AMD EPYC, Intel Xeon).", "r²SCAN single point, with a search for lower electronic states, in the DFT code, 2 runs (128 to 188 atoms): 35 to 348 s each on one H200.", "r²SCAN single point, with a search for lower electronic states, in the DFT code, 10 runs (128 to 188 atoms): 738 to 3,591 s each on 16 vCPUs (AMD EPYC, Intel Xeon).", "PBEsol stresses of the perfect crystal, for its lattice, in the DFT code (1 atoms): 5 s on 16 vCPUs (AMD EPYC).", "PBEsol single point, with a search for lower electronic states, in the DFT code, 3 runs (128 to 189 atoms): 28 to 58 s each on one H100.", "PBEsol single point, with a search for lower electronic states, in the DFT code, 2 runs (128 to 188 atoms): 269 to 771 s each on 16 vCPUs (AMD EPYC).", "RPBE stresses of the perfect crystal, for its lattice, in the DFT code (1 atoms): 4 s on 16 vCPUs (AMD EPYC).", "RPBE single point, with a search for lower electronic states, in the DFT code, 3 runs (128 to 189 atoms): 25 to 79 s each on one H100.", "RPBE single point, with a search for lower electronic states, in the DFT code, 2 runs (128 to 188 atoms): 164 to 941 s each on 16 vCPUs (AMD EPYC, Intel Xeon).", "r²SCAN relaxation, 16 runs (188 to 189 atoms): 284 to 840 s each on 16 vCPUs (AMD EPYC, Intel Xeon, Intel Xeon 6975P-C).", "PBEsol single point, with a search for lower electronic states, in the DFT code, 2 runs (188 atoms): 36 to 40 s each on one H200.", "RPBE single point, with a search for lower electronic states, in the DFT code, 2 runs (188 atoms): 43 to 45 s each on one H200.", "r²SCAN single point, with a search for lower electronic states, in the DFT code, 2 runs (188 to 189 atoms): 112 to 130 s each on one H100."]}